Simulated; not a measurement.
{"formula": "LaAuZnGe2", "space_group": "I-4m2", "property": "optical response and colour of a metal", "method": {"name": "r²SCAN", "program": "dft", "known_error": "In our tests on 21 metals, its reflectance near 633 nm missed the measured one by 4 percentage points in the median, but by 19 to 28 in copper, TiN and AuAl₂, and in an earlier test by 38 in VN."}, "notes": ["The spectrum is that of independent particles, without local fields or spin–orbit coupling. The free electrons' damping isn't calculated, but taken as 0.1 eV. The transitions between bands are smeared by 0.1 eV, and their lifetimes, which would smooth peaks and dips, are left out.", "A reflectance is a flat surface's at normal incidence, and the colour is that of its mirror reflection in daylight. They and ε are means over polarisations. The film is free-standing and has that mean ε, and the sunlight is AM1.5G. The sphere is far smaller than the wavelength, and a value for a range is a mean over photon energy. The dip is the lowest clear local minimum from 390 to 750 nm, and its place is only rough.", "r²SCAN puts the filled d bands of Au too high, so any transitions from them begin too low, in a true metal by some tenths of an eV. r²SCAN misplaces the f levels of La, so the transitions from or to them are unreliable.", "The lowest plasmon is taken as the first energy at which ε₁ rises through zero with an ε₂ under 2, or under 5 if that zero is sharp. The strongest peak of energy loss can lie far higher. Over 8 eV ε₁ often grazes zero, so the plasmon can be many eV wide, and another zero could have counted. Its energy hasn't been tested against measurement."], "values": {"unscreened_plasma_energy_of_free_electrons_eV": 3.77, "least_unscreened_plasma_energy_over_polarisations_eV": 3.33, "polarisation_of_plasmon_and_onset": "across c", "lowest_plasmon_eV": 13.48, "interband_onset_eV": null, "reflectance_percent": {"450 nm": 54, "550 nm": 52, "633 nm": 53, "650 nm": 53}, "permittivity_at_633_nm": {"ε1": 2.6, "ε2": 21}, "dip_in_reflectance": {"wavelength_nm": 540, "reflectance_percent": 52}, "interband_ε2": {"0.5 eV": 32, "0.75 eV": 31, "1 eV": 36, "1.25 eV": 31, "1.5 eV": 26, "2 eV": 20, "3 eV": 18, "5 eV": 7.9}, "colour_CIELAB": {"L*": 77, "a*": 1, "b*": -2, "C*": 2}, "sunlight_absorbed_by_an_opaque_piece_percent": 43, "daylight_through_a_10_nm_film_percent": 22, "width_of_hyperbolic_range_eV": 0.0, "absorption_of_a_small_sphere_in_water_um2_per_um3": {"400 to 700 nm": 12, "700 to 1350 nm": 5.2}, "mean_interband_ε2_from_800_to_2500_nm": 31}, "structure": {"cell": {"a": 4.404, "c": 10.474}, "sites": [["La", "2a", 0, 0, 0], ["Au", "2c", 0, 0.5, 0.25], ["Zn", "2d", 0, 0.5, 0.75], ["Ge", "4e", 0, 0, 0.382]], "relaxed_in": "r²SCAN", "starting_structure": "a calculated one from the Alexandria database"}, "ground_state": {"method": "r²SCAN", "program": "dft", "energy_above_hull_meV_per_atom": 27, "magnetic_order": "none"}, "notes_on_the_results": {"notes": ["The free electrons' plasma energy is 3.77 eV (4.0 across c and 3.3 along c). The plasmon is given for light polarised across c, where the crystal conducts best. That polarisation's ε₁ first rises through zero at 1.20 eV, but with an ε₂ of 23 that is too damped to count as a plasmon. The lowest zero that is sharp, or has little loss, is the plasmon at 13.48 eV.", "For light polarised across c, the ε₂ of the transitions between bands is already over 1 at 0.3 eV, the lowest energy that is looked at, so no onset is given. A clear window, in which it stays under 1 just above the plasmon, is looked for only where the plasmon lies under 5 eV.", "At 633 nm, by axis, ε is 6.6 + 19i across c and −5.5 + 24i along c. Depending on the polarisation, it reflects 49% across c and 61% along c, a contrast of 12 points.", "The absorption of a small sphere of it in water has no strong, clear peak between 0.5 and 5 eV, but rises to 67 μm² per μm³ by 5 eV. The sphere's plasmon needs ε₁ near −3.5 and a small ε₂.", "From 1.22 eV to 2.83 eV, ε₁ is negative for one polarisation and positive for another, and that is the widest of several such stretches. But to count as hyperbolic it has to be larger in size than ε₂ in both, and no such range is 0.05 eV wide. Within that stretch it comes nearest at 2.04 eV, where ε is 6.3 + 20i across c and −5.5 + 22i along c."]}, "run_times": {"this_property": ["r²SCAN single point with independent-particle optics (5 atoms, 600 k-points, 79 bands, k·p interpolation between the k-points): 55 s on 4 vCPUs (AMD EPYC)."]}}